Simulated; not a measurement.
{"material": "amorphous Hf₅₉Zr₂₄Al₁₇ oxide", "family": "amorphous high-κ oxides", "design": {"base": "Hf", "second": "Al", "second_percent": 17, "third": "Zr", "third_percent": 24, "fourth": null, "fourth_percent": 0, "nitrogen": 0}, "nominal_atomic_percent": {"Al": 5.83, "Hf": 20.24, "O": 65.69, "Zr": 8.23}, "method": "One cell of this glass, which learned potentials quenched from the melt and DFT then relaxed. One cell's values scatter about the glass's. Springs kept the hot anions from pairing. So fast a quench leaves more disorder than a real glass has, and the composition may really crystallise or unmix. VASP then calculated the cells in r²SCAN+rVV10 at one k-point, without spin. A cell counts as relaxed if no force is over 0.15 eV/Å. A learned potential proposes how the ions follow a strain or a field, and directions in which it slides are pinned. That can leave one cell's modulus a fifth too high. The moduli are Voigt's averages, an upper bound. Neighbours are counted within 1.32 times the cation's usual distance to its three nearest anions, and their means are over the cations. The mean bond length averages each kind of bond's median. The formation energy is from the elements' crystals and molecules, whose runs had their own cutoff and k-meshes, with no correction. The electrons' responses are plain r²SCAN's. The spectrum is of independent electrons on a finer mesh, with the empty bands raised by HSE06's shift. Tauc's line is fitted where α is 30,000 to 200,000 per cm, and no gap is given where it ends well below the cells' lowest transitions. The index is at 633 nm, from ε∞ in a finite field, with that spectrum's dispersion.", "check_against_measurements": {"summary": "Against measurements on dense films and bulk glasses of oxides and oxynitrides, this method's mean error, and its root-mean-square error in a change, were: density 1% low and 5% (45 cases); Young's modulus 18% low and 21% (29 cases); index 1% high and 3% (34 cases); dielectric constant κ 3% low and 37% (76 cases); Tauc gap 13% low and 23% (31 cases, and 1 with no value). Over amorphous materials of all sorts, they were 1% high and 2% for 50 bond lengths, and 1% high and 13% for 53 coordination numbers. No formation energy or thermal conductivity was compared.", "properties": {"density": {"bar": "met", "least_change_taken_as_resolved": "12%"}, "Young's modulus": {"bar": "missed, with an error in a change of 21% (23% among films), against a bar of 11% and 64% for predicting no change", "least_change_taken_as_resolved": "26%"}, "refractive index": {"bar": "missed, with an error in a change of 4.1% among films, against a bar of 3.5% and 19% for predicting no change", "least_change_taken_as_resolved": "7%"}, "dielectric constant κ": {"bar": "missed, with an error in a change of 37% (45% among films), against a bar of 15% and 90% for predicting no change", "least_change_taken_as_resolved": "57%"}, "Tauc gap": {"bar": "missed, with an error in a change of 23%, against a bar of 9% and 39% for predicting no change", "least_change_taken_as_resolved": "26%"}, "mean bond length": {"bar": "missed, with an error in a change of 2.7% among films, against a bar of 2% and 22% for predicting no change", "least_change_taken_as_resolved": "4%"}, "mean coordination number": {"bar": "missed, with an error in a change of 13% (15% among films), against a bar of 10% and 69% for predicting no change", "least_change_taken_as_resolved": "17%"}}}, "atoms_in_the_cell": {"Al": 6, "Hf": 20, "O": 65, "Zr": 8}, "density_g_per_cm3": 7.816, "youngs_modulus_gpa": 171.801, "mean_coordination": 6.265, "mean_bond_length_angstrom": 2.072, "formation_energy_ev_per_atom": -3.646, "static_dielectric_constant": 18.005, "refractive_index": 2.078, "tauc_gap_ev": 5.447, "bulk_modulus_gpa": 155.646, "shear_modulus_gpa": 65.272, "electronic_dielectric_constant": 4.197, "hse06_gap_between_levels_at_gamma_ev": 5.047, "failures": [], "structure_from_the_learned_potential": {"cubic_cell_side_angstrom": 10.545, "positions_angstrom": {"Al": [[2.571, 0.287, 6.017], [0.135, 6.353, 4.593], [3.392, 8.012, 4.939], [7.27, 1.315, 7.68], [1.08, 2.528, 5.257], [1.71, 6.433, 1.687]], "Hf": [[5.849, 10.028, 4.661], [3.724, 1.563, 3.306], [2.835, 8.942, 1.14], [8.767, 4.028, 5.578], [9.488, 9.332, 6.44], [1.611, 9.252, 8.638], [0.787, 3.834, 2.565], [3.263, 3.169, 8.39], [1.884, 1.514, 0.435], [9.896, 8.716, 0.818], [0.817, 9.79, 3.661], [6.391, 10.067, 1.376], [8.748, 1.338, 3.532], [8.045, 7.395, 3.858], [7.948, 5.822, 0.874], [3.77, 4.736, 4.857], [4.457, 6.461, 9.413], [4.715, 0.006, 8.8], [5.109, 7.06, 2.152], [1.713, 6.266, 7.457]], "O": [[5.349, 0.583, 0.104], [6.205, 10.401, 7.282], [10.231, 2.868, 6.392], [5.269, 8.575, 8.936], [8.849, 0.48, 7.448], [8.167, 9.76, 0.262], [2.118, 9.174, 5.191], [4.972, 8.376, 5.639], [4.997, 2.603, 1.911], [0.326, 5.438, 8.728], [7.775, 3.202, 3.98], [5.646, 6.383, 7.759], [8.042, 5.375, 6.924], [2.85, 10.293, 10.097], [7.325, 0.731, 4.685], [0.325, 5.553, 6.117], [1.148, 8.346, 10.414], [3.621, 8.053, 3.197], [6.867, 6.031, 2.777], [9.851, 0.038, 4.778], [6.853, 4.02, 1.078], [6.493, 8.598, 3.022], [2.288, 2.57, 2.133], [9.06, 7.253, 10.215], [7.688, 1.266, 1.782], [5.944, 6.512, 0.321], [9.447, 2.562, 9.201], [4.669, 2.975, 4.294], [4.142, 0.477, 5.13], [0.269, 7.888, 7.624], [4.057, 4.044, 6.723], [2.074, 2.037, 6.817], [7.255, 1.642, 9.479], [4.982, 1.973, 8.249], [2.897, 5.175, 8.694], [5.896, 5.015, 5.212], [0.709, 10.336, 7.091], [8.264, 8.206, 7.738], [4.841, 8.813, 1.008], [7.367, 2.865, 6.781], [2.032, 3.75, 4.443], [9.037, 5.675, 4.339], [1.368, 4.919, 0.846], [4.37, 5.338, 2.991], [9.512, 4.703, 1.514], [1.744, 1.026, 4.499], [1.103, 8.161, 2.219], [3.533, 2.45, 10.303], [8.449, 4.957, 9.611], [1.372, 2.707, 9.251], [9.966, 10.391, 2.19], [10.13, 8.057, 4.643], [0.205, 0.236, 9.826], [3.263, 6.846, 0.863], [2.281, 0.044, 2.151], [3.154, 10.22, 7.598], [5.211, 0.24, 2.887], [1.12, 5.801, 3.242], [2.881, 6.474, 5.664], [7.595, 8.689, 5.407], [2.856, 7.658, 8.449], [10.245, 2.773, 3.944], [8.908, 7.524, 2.105], [0.002, 2.384, 1.022], [5.182, 4.346, 9.226]], "Zr": [[6.101, 3.941, 3.049], [9.146, 6.431, 8.326], [10.323, 4.138, 10.194], [6.042, 4.413, 7.152], [8.933, 1.159, 0.095], [6.3, 8.239, 7.234], [5.66, 2.714, 10.508], [0.126, 1.61, 7.919]]}}, "structure_relaxed_by_dft": {"cubic_cell_side_angstrom": 10.534, "positions_angstrom": {"Al": [[2.55, 0.286, 6.012], [0.136, 6.344, 4.603], [3.375, 8.005, 4.933], [7.248, 1.318, 7.663], [1.074, 2.526, 5.25], [1.708, 6.428, 1.689]], "Hf": [[5.829, 10.005, 4.654], [3.721, 1.56, 3.304], [2.848, 8.935, 1.143], [8.761, 4.023, 5.566], [9.478, 9.33, 6.426], [1.606, 9.243, 8.626], [0.787, 3.828, 2.565], [3.265, 3.166, 8.385], [1.887, 1.507, 0.435], [9.884, 8.699, 0.81], [0.812, 9.784, 3.648], [6.387, 10.051, 1.38], [8.739, 1.337, 3.517], [8.04, 7.384, 3.858], [7.943, 5.818, 0.872], [3.758, 4.734, 4.853], [4.45, 6.46, 9.41], [4.702, 0.005, 8.798], [5.111, 7.046, 2.154], [1.718, 6.262, 7.461]], "O": [[5.359, 0.573, 0.102], [6.195, 10.39, 7.268], [10.217, 2.861, 6.382], [5.253, 8.569, 8.928], [8.836, 0.489, 7.436], [8.159, 9.742, 0.26], [2.104, 9.17, 5.179], [4.953, 8.359, 5.64], [5.001, 2.582, 1.918], [0.34, 5.437, 8.731], [7.766, 3.192, 3.975], [5.638, 6.378, 7.755], [8.029, 5.367, 6.916], [2.861, 10.279, 10.082], [7.307, 0.716, 4.646], [0.293, 5.548, 6.139], [1.155, 8.341, 10.411], [3.63, 8.062, 3.195], [6.865, 6.018, 2.785], [9.832, 0.042, 4.767], [6.849, 4.022, 1.078], [6.494, 8.581, 3.014], [2.295, 2.57, 2.122], [9.061, 7.245, 10.196], [7.671, 1.265, 1.765], [5.949, 6.504, 0.326], [9.44, 2.563, 9.194], [4.655, 2.976, 4.299], [4.121, 0.475, 5.122], [0.284, 7.886, 7.61], [4.036, 4.054, 6.718], [2.072, 2.036, 6.803], [7.25, 1.634, 9.46], [4.989, 1.968, 8.224], [2.9, 5.17, 8.696], [5.888, 5.015, 5.204], [0.712, 10.334, 7.068], [8.269, 8.203, 7.73], [4.844, 8.791, 0.998], [7.365, 2.865, 6.764], [2.02, 3.754, 4.443], [9.029, 5.666, 4.331], [1.376, 4.91, 0.851], [4.361, 5.333, 2.989], [9.506, 4.699, 1.516], [1.728, 1.03, 4.486], [1.111, 8.15, 2.228], [3.545, 2.418, 10.285], [8.446, 4.956, 9.598], [1.379, 2.702, 9.242], [9.942, 10.386, 2.182], [10.116, 8.047, 4.649], [0.212, 0.229, 9.804], [3.262, 6.835, 0.862], [2.27, 0.052, 2.139], [3.143, 10.209, 7.589], [5.194, 0.222, 2.88], [1.114, 5.8, 3.244], [2.852, 6.471, 5.65], [7.575, 8.678, 5.407], [2.855, 7.652, 8.451], [10.224, 2.777, 3.944], [8.903, 7.52, 2.105], [0.006, 2.377, 1.027], [5.174, 4.338, 9.217]], "Zr": [[6.095, 3.933, 3.053], [9.145, 6.42, 8.299], [10.316, 4.137, 10.186], [6.033, 4.407, 7.152], [8.928, 1.151, 0.091], [6.298, 8.23, 7.227], [5.664, 2.704, 10.506], [0.125, 1.613, 7.908]]}}, "run_times": ["melt and quench on the learned potential PET-MAD-S 1.6 (with VASP's single points, to correct its pressure), 6 runs (97 to 99 atoms): 3,687 to 8,192 s each on 4 vCPUs (AMD EPYC, Intel Xeon).", "r²SCAN+rVV10 relaxation in VASP, 6 runs (97 to 99 atoms): 300 to 672 s each on 16 vCPUs (AMD EPYC, Intel Xeon).", "r²SCAN response to a field in VASP, 4 runs (99 atoms): 1,067 to 2,397 s each on 16 vCPUs (AMD EPYC, Intel Xeon).", "r²SCAN+rVV10 force constants in VASP, 4 runs (99 atoms): 505 to 937 s each on 16 vCPUs (AMD EPYC, Intel Xeon).", "r²SCAN+rVV10 elastic constants in VASP, 6 runs (97 to 99 atoms): 1,021 to 1,464 s each on 16 vCPUs (AMD EPYC, Intel Xeon).", "HSE06 levels in VASP, 4 runs (99 atoms): 231 to 300 s each on 16 vCPUs (AMD EPYC).", "r²SCAN optical spectrum in VASP, 4 runs (99 atoms): 561 to 799 s each on 16 vCPUs (AMD EPYC, Intel Xeon)."]}